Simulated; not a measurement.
{"formula": "Na2CuAs", "space_group": "Cmcm", "property": "surface energy and band edges", "of": {"face": "(1 1 0)", "termination": "Na, with As at 1.13 Å beneath it as cut"}, "method": {"name": "r²SCAN on a slab, with HSE06 for the band edges that are marked so", "program": "dft", "known_error": "In our tests on ten faces, ionisation energies were on average 0.4 eV off in HSE06 and 0.8 in r²SCAN, and up to 1.1 and 1.7 too low (MgO), and seven faces' affinities 0.3 and 0.4 eV off on average, and up to 0.9 and 1.2; the surface energy is untested."}, "notes": ["The cut breaks 20.1 Na–As (3.10 to 3.11 Å) bonds per nm², for the two new faces together.", "The slab is bare and stoichiometric. A learned potential (PET-OMat) chose its cut and starting positions, from which r²SCAN relaxed it, with its middle held. A reconstruction may have been missed."], "structure": {"cell": {"a": 8.806, "b": 7.154, "c": 5.255}, "sites": [["Na", "8g", 0.1741, 0.3545, 0.25], ["Cu", "4a", 0, 0, 0], ["As", "4c", 0, 0.7324, 0.25]], "relaxed_in": "r²SCAN", "starting_structure": "a calculated one from the Materials Project", "slab": {"atoms": 32, "thickness_A": 22.2, "surface_cell": {"a": 5.26, "b": 5.67, "gamma": 90.0}}}, "values": {"surface_energy_J_per_m2": 0.49, "ionisation_energy_eV": 2.83, "electron_affinity_eV": 1.97, "ionisation_energy_hse06_eV": 3.18, "electron_affinity_hse06_eV": 1.89, "gap_at_face_eV": 0.86, "tensile_surface_stress_averaged_over_directions_N_per_m": 0.2, "outer_atoms_move_out_from_slab_middle_A": {"Na": -0.33}}, "ground_state": {"method": "r²SCAN", "program": "dft", "energy_above_hull_meV_per_atom": 0, "magnetic_order": "none"}, "notes_on_the_results": {"notes": ["The remaining notes are on the crystal's structure and ground state.", "At its size, the gap in r²SCAN is typically 20 to 40% too narrow, by our tests, and can be under half the real one."]}, "run_times": {"this_property": ["The learned potential PET-OMat, first guess at the structure, which DFT may not use (8 atoms): 11 s on 4 vCPUs (AMD EPYC).", "The learned potential PET-OMat, screening and relaxations of candidate slabs, 3 runs (at most 128 atoms): from 37 s (1 face) to 3.5 min (13 faces) on 16 vCPUs, summing to 5.3 min.", "r²SCAN relaxation in a fixed cell (24 atoms, 20 k-points, cell with vacuum, 4 steps): 48 s on 4 vCPUs (Intel Xeon 6975P-C).", "r²SCAN relaxation in a fixed cell, 5 runs (cell with vacuum): from 21 s (40 atoms, 20 k-points, 3 steps) to 47 s (48 atoms, 10 k-points, 4 steps) on 16 vCPUs (Intel Xeon), summing to 2.6 min.", "r²SCAN single point, 7 runs: from 8 s (8 atoms, 210 k-points) to 93 s (24 atoms, 24 k-points, cell with vacuum) on 4 vCPUs, summing to 4.6 min.", "r²SCAN single point, 5 runs (cell with vacuum): from 31 s (24 atoms, 30 k-points) to 73 s (32 atoms, 18 k-points) on 16 vCPUs (Intel Xeon), summing to 4.0 min.", "r²SCAN single point with band energies, 3 runs (cell with vacuum): from 68 s (40 atoms, 24 k-points, bands at 22 k-points) to 75 s (32 atoms, 30 k-points, bands at 28 k-points) on 16 vCPUs (Intel Xeon), summing to 3.6 min.", "r²SCAN single point with band energies, 2 runs (8 atoms, bands at 1 k-point): 5 s (105 k-points) and 12 s (128 k-points) on 4 vCPUs (Intel Xeon).", "HSE06 single point with band energies (8 atoms, 105 k-points, bands at 5 k-points): 15 s on 16 vCPUs (AMD EPYC).", "HSE06 single point, 3 runs (cell with vacuum): from 42 s (24 atoms, 12 k-points) to 3.0 min (32 atoms, 8 k-points) on 16 vCPUs (Intel Xeon), summing to 5.3 min.", "Together these used 6.0 vCPU-hours.", "These runs were for 3 cuts of its faces together."]}}